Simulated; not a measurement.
{"formula": "SmAgPb", "space_group": "P6_3mc", "property": "Seebeck coefficient against doping and temperature", "of": {"carriers": "holes"}, "method": {"name": "Boltzmann equation at a constant relaxation time, on HSE06's bands without spin–orbit coupling, as our own script fitted them to its levels and r²SCAN's", "program": "Our DFT code and BoltzTraP2 26.3.1", "known_error": "In our tests on five undoped semimetals at 300 K, it had the wrong sign in two, and missed the measured coefficients by 8 to 79 μV/K, while it gave another, Fe₂VAl, a false gap of about 1 eV. In later tests with our DFT code on ScAs and WSi₂, whose bands overlap by over 1 eV, it had the right signs, and missed their small coefficients by up to 7 μV/K. Our only test on a doped crystal whose bands overlap by over 0.1 eV in r²SCAN was Cu₃SbSe₄, which is really a semiconductor, and there it missed measured coefficients by up to 370 μV/K. Those tests were with spin–orbit coupling."}, "notes": ["Each mass is that of one parabolic band with as many holes and the same conductivity or Seebeck coefficient. Those are of the holes alone, and count the undoped crystal's own among them.", "The values without an axis are for grains of all orientations side by side.", "While one sign of carrier conducts, the coefficient depends on how the relaxation time changes with energy, and not on its length. The second set of values has scattering in proportion to the density of states, which in doped crystals missed measurements by more, nearly always falling short, and sometimes had the wrong sign. Among undoped semimetals it had the measured sign in CoSi, NbP, NbAs, TaAs and ScAs, but on r²SCAN's bands not in Fe₂VAl.", "Doping only moves the Fermi level in the static crystal's bands, which is crude at 10²¹ per cm³. Phonon drag and polarons are left out, and whether the crystal can be so doped or so heated isn't calculated.", "The remaining notes are on the crystal's structure and ground state.", "Sm is calculated as trivalent, with its 4f electrons held in the core, so their moment and levels are left out. Its PAW file is pslibrary's, regenerated with an added f projector that was set by agreement with VASP.", "The ground state's values with spin–orbit coupling are our DFT code's without it, plus the changes that VASP finds in r²SCAN, since our DFT code can't add it with our PAW files that hold 4f electrons in the core."], "caution": "Some of these results are doubtful; see the notes after them.", "values": {"net_doping_per_cm3": [1e+18, 1e+19, 1e+20, 1e+21], "seebeck_coefficient_microvolt_per_K": {"300 K": [-14, -14, -13, 5], "600 K": [-24, -23, -21, 15], "900 K": [-28, -28, -24, 24]}, "seebeck_coefficient_with_scattering_by_density_of_states_microvolt_per_K": {"300 K": [15, 15, 18, -33], "600 K": [40, 40, 42, -43], "900 K": [47, 47, 45, -38]}, "seebeck_coefficient_by_axis_microvolt_per_K": {"a": {"300 K": [-13, -13, -12, 1], "600 K": [-21, -21, -19, 7], "900 K": [-24, -24, -22, 14]}, "c": {"300 K": [-21, -21, -19, 19], "600 K": [-37, -37, -31, 41], "900 K": [-46, -45, -37, 59]}}, "conductivity_over_relaxation_time_1e18_per_ohm_m_s": {"300 K": [66, 66, 63, 65], "600 K": [66, 66, 64, 66], "900 K": [68, 67, 66, 67]}, "conductivity_over_relaxation_time_by_axis_1e18_per_ohm_m_s": {"a": {"300 K": [83, 83, 80, 75], "600 K": [83, 83, 80, 77], "900 K": [83, 83, 81, 78]}, "c": {"300 K": [32, 32, 30, 43], "600 K": [34, 33, 32, 44], "900 K": [36, 36, 34, 45]}}, "undoped_seebeck_coefficient_microvolt_per_K": {"300 K": -14, "600 K": -24, "900 K": -28}, "undoped_seebeck_coefficient_with_scattering_by_density_of_states_microvolt_per_K": {"300 K": 15, "600 K": 40, "900 K": 47}, "undoped_seebeck_coefficient_by_axis_microvolt_per_K": {"a": {"300 K": -13, "600 K": -21, "900 K": -24}, "c": {"300 K": -21, "600 K": -37, "900 K": -46}}, "undoped_conductivity_over_relaxation_time_1e18_per_ohm_m_s": {"300 K": 66, "600 K": 67, "900 K": 68}, "undoped_conductivity_over_relaxation_time_by_axis_1e18_per_ohm_m_s": {"a": {"300 K": 83, "600 K": 83, "900 K": 83}, "c": {"300 K": 32, "600 K": 34, "900 K": 36}}, "undoped_carriers_of_each_sign_per_cm3": {"300 K": 3e+20, "600 K": 3.2e+20, "900 K": 3.6e+20}, "fermi_level_below_the_valence_band_top_eV": {"300 K": [0.71, 0.72, 0.74, 1.11], "600 K": [0.73, 0.73, 0.75, 1.09], "900 K": [0.75, 0.75, 0.77, 1.07]}, "conductivity_mass_in_electron_masses": {"300 K": [0.2, 0.2, 0.21, 0.44], "600 K": [0.21, 0.21, 0.22, 0.43], "900 K": [0.23, 0.23, 0.23, 0.43]}, "seebeck_mass_in_electron_masses": {"300 K": [0.17, 0.17, 0.18, 0.16], "600 K": [0.18, 0.18, 0.18, 0.26], "900 K": [0.18, 0.18, 0.18, 0.33]}, "highest_power_factor_over_relaxation_time_1e10_W_per_m_K2_s": {"300 K": 0.22, "600 K": 1.4, "900 K": 3.9}, "doping_at_that_power_factor_per_cm3": {"300 K": 6e+20, "600 K": 1e+21, "900 K": 1e+21}, "seebeck_coefficient_at_that_power_factor_microvolt_per_K": {"300 K": 6, "600 K": 15, "900 K": 24}, "overlap_of_these_bands_eV": 0.86}, "structure": {"cell": {"a": 4.818, "c": 7.634}, "sites": [["Sm", "2a", 0, 0, 0], ["Ag", "2b", "1/3", "2/3", 0.1863], ["Pb", "2b", "1/3", "2/3", 0.7814]], "relaxed_in": "r²SCAN", "starting_structure": "a calculated one from the Materials Project"}, "ground_state": {"method": "r²SCAN", "program": "our DFT code", "energy_above_hull_meV_per_atom": 0, "magnetic_order_without_4f_moments": "none"}, "notes_on_the_results": {"notes": ["The bands are r²SCAN's, corrected by a fit to HSE06's own levels at 78 k-points. Near the edges the fit misses a point that is left out of it by about 13 meV, on average.", "The bands have an overlap of 0.86 eV, against an overlap of 0.77 eV in r²SCAN. A narrow gap or an overlap can change much with the method, and these results with it. The 4f electrons of Sm are held in the core. That leaves out their moments, which would scatter the carriers, and their levels, which may lie in the gap and trap them.", "Within 0.3 eV of their top, the valence bands have maxima at a point near k = (0, 0, 0.13) (2 valleys, shared by 2 bands). Here k is in the reciprocal axes of the conventional cell. Valleys with a barrier of under 15 meV between them count as one.", "These bands leave out spin–orbit coupling, which our DFT code can't give with the PAW files that we made to hold 4f in the core. It would change the coefficient wherever it splits or moves a band's edge, and may well split the holes', which several bands share. In VASP's r²SCAN, the bands have an overlap of 0.78 eV with it, and an overlap of 0.76 eV without.", "BoltzTraP2 interpolated the bands from 667 k-points that symmetry leaves distinct, and misses further points in and around the overlap by about 2 meV.", "If the real crystal has a gap, even HSE06 may leave it too narrow or closed, since the structure was relaxed without one, which can move the bonds that set it.", "The undoped crystal's own electrons and holes change the coefficient by 10 μV/K or more up to 10²⁰ per cm³ at 300 K, up to 10²⁰ at 600 K and up to 10²⁰ at 900 K, and the second set's often at heavier doping and lower temperature too. Those values, of which some even have their sign reversed, hang on the overlap, and on giving electrons and holes the same relaxation time.", "The undoped values hang on the overlap, and the coefficient above all on the assumption that electrons and holes have the same relaxation time. At 300, 600 and 900 K the two sets disagree even in its sign, so the bands alone don't settle it.", "The highest power factor is sought among the dopings of 10¹⁷ to 10²¹ per cm³ that give the coefficient the carriers' own sign, and leave the Fermi level within 0.5 eV of the overlap. At 600 and 900 K it is still rising at one of those limits. At 300, 600 and 900 K its coefficient is under 100 μV/K in size, so the carriers' own conduction of heat would leave a poor thermoelectric.", "The remaining notes are on the crystal's structure and ground state.", "Learned potentials relaxed some other structures of this formula and put them higher, and DFT didn't calculate them, so one may still be lower."]}, "run_times": {"this_property": ["Our DFT code, r²SCAN single point with band energies, 5 runs (6 atoms, 486 k-points): from 21 s (bands at 3 k-points) to 65 s (bands at 179 k-points) on 4 vCPUs (Intel Xeon), summing to 3.1 min.", "Our DFT code, r²SCAN single point with band energies, 2 runs (6 atoms, 486 k-points): 17 s (bands at 248 k-points) and 18 s (bands at 241 k-points) on 16 vCPUs (Intel Xeon).", "Gaussian-process model of a hybrid's correction to the bands, 4 runs: 1 to 2 s each on 4 vCPUs (AMD EPYC), summing to 7 s.", "Our DFT code, HSE06 single point with band energies, 3 runs (6 atoms, 75 k-points, light settings): from 82 s to 3.6 min (both of those: bands at 20 k-points) on 16 vCPUs, summing to 7.8 min.", "BoltzTraP2, band interpolation and Boltzmann transport (6 atoms, 11 bands, 667 irreducible k-points): 26 s on 4 vCPUs (AMD EPYC).", "BoltzTraP2, band interpolation and search for valleys (6 atoms, 11 bands, 667 irreducible k-points): 20 s on 4 vCPUs (AMD EPYC).", "Together these used 2.5 vCPU-hours."]}}